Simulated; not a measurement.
{"material": "amorphous SiO₂/largely crystalline HfO₂ with an oxide layer of 50% U and 50% Zr", "family": "dipole layers between amorphous silica and largely crystalline hafnia", "design": {"dopant": "U", "codopant": "Zr", "share": 50}, "added_cations_1e14_per_cm2": {"U": 3.63, "Zr": 3.63}, "method": "Learned potentials made this structure. NEP89 quenched the two films, and PET-MAD relaxed them, and then, with every mass set to 25 u, melted the middle of the stack at 5000 K, held it at 3200 K for 4.5 ps, cooled it to 1400 K in 9 ps and then to 100 K, and relaxed it. r²SCAN at 500 eV (PAW, Γ point, dipole correction) then relaxed it for up to 12 steps, towards 0.12 eV/Å. Atoms tagged 0 stayed where the potentials put them, and those tagged 2 moved as one body. The undoped stacks' and crystalline oxides' values were calculated beforehand in the DFT code, with the same PAW files. A threshold shift is the vacuum step of a blank, which is the same stack with a layer of HfO₂, less this stack's.", "check_against_measurements": "This method missed its check: for six elements, differences between mean shifts were 0.32 V off, where 0.25 was allowed and predicting no change gives 0.44. That supports a large change's direction, and not its size. The other quantities are unchecked. No measured shift was compared for U. No measured shift was compared for Zr.", "limits": "There is no silicon channel, gate metal or fixed charge, and the layer was put at the interface by hand. The potentials have no explicit long-range electrostatics. PET-MAD's energies favour large dipoles more than r²SCAN's do, so it probably exaggerates differences between layers. The slab's free faces can set its gap. The melt's height is fixed by an assumed volume for each oxide, which the added thickness mostly repeats.", "note": "This is one small glass. Its step scatters from glass to glass by 0.6 to 1.2 V, depending on the layer, so only the mean of many is a prediction. A state's shares are as the DFT code divides it among the atoms, and another division would give other shares.", "zero_of_the_shifts": "The blank only adds HfO₂ to HfO₂, which should shift nothing, yet its vacuum step lies 0.26 ± 0.05 V from that of the stack with no layer, for an unknown cause. So the zero of these shifts is unsure by about that much, and those from the blank were mostly more negative than the measured ones. This layer's mean shift is negative from the blank and positive from the stack with no layer, so the calculation doesn't show which way it moves a threshold.", "threshold_shift_of_all_cells_V": {"mean": -0.184, "standard_error": 0.067, "cells": 123, "mean_from_the_stack_with_no_layer": 0.084}, "r2SCAN": {"vacuum_step_hafnia_less_silica_eV": -0.582, "slab_gap_eV": 1.14, "highest_filled_state_shares": {"O": 0.95, "Si": 0.0, "Hf": 0.05, "U": 0.0, "Zr": 0.0}, "lowest_empty_state_shares": {"O": 0.09, "Si": 0.0, "Hf": 0.0, "U": 0.9, "Zr": 0.0}, "threshold_shift_V": -1.345, "largest_force_left_eV_per_angstrom": 0.105, "dopants": {"U": {"effective_coordination_number": 4.54, "oxygen_bond_angstrom": 2.02, "share_of_its_oxygens_on_Si": 0.17, "share_of_its_oxygens_on_Hf": 0.61}, "Zr": {"effective_coordination_number": 4.55, "oxygen_bond_angstrom": 2.033, "share_of_its_oxygens_on_Si": 0.31, "share_of_its_oxygens_on_Hf": 0.31}}, "Si_O_Si_bridges": 42, "oxygens_on_one_Si": 12, "O_O_bonds": 0}, "structure_from_the_learned_potentials": {"cell_angstrom": [10.5, 10.5, 30.0], "elements": "O O O O Si O O Si Si Si O O Si O O O O Si Si O O O O O Si Si O Si O O O O O Si Si Si O Si Si Si Si O O O O O O Si O O O O O O O O O O Si Si Si O O Si O O Si O O O Si O O O O O Hf O O Hf O O O O Hf O O O O O O O Hf O Hf O Hf O O Hf O O Hf Hf Hf Hf O Hf Hf O O Hf O O Hf O O O O O O Hf Hf O Hf O O O O O Hf Hf Hf O O Hf O Hf O O Hf O O O O U Zr U O O O O O O O Zr O O O O O O O O O O O Zr U O Zr U", "tags": "1011010000011000100100010110010101111111100011011001010111101110100100012111122221221221111122111222111211122112121221212111211212122222122112221111111111111111111111111111", "positions_angstrom": [[1.948, 6.458, 10.656], [8.428, 9.501, 7.438], [1.165, 2.384, 9.702], [4.718, 8.866, 14.102], [6.46, 1.243, 5.961], [8.438, 7.782, 21.042], [7.334, 5.438, 5.678], [0.918, 10.482, 6.475], [5.293, 10.36, 8.206], [8.407, 6.592, 6.136], [3.147, 2.494, 6.044], [3.999, 7.663, 11.776], [7.282, 8.219, 11.317], [2.041, 4.934, 6.014], [6.105, 4.55, 7.928], [6.341, 0.931, 7.554], [5.152, 0.071, 9.779], [0.314, 2.493, 8.288], [7.405, 8.448, 8.133], [1.823, 9.724, 10.109], [0.814, 1.424, 7.198], [8.409, 8.034, 5.306], [5.873, 8.886, 7.744], [5.037, 5.192, 10.173], [0.693, 5.272, 6.882], [2.064, 9.979, 11.689], [5.093, 4.679, 12.652], [3.574, 0.929, 6.089], [9.287, 2.164, 8.681], [5.209, 2.66, 9.535], [3.861, 0.274, 7.565], [7.792, 4.05, 16.18], [2.281, 0.068, 5.577], [0.485, 9.378, 9.246], [2.48, 7.111, 12.035], [4.647, 8.979, 12.489], [1.365, 0.915, 12.024], [0.671, 6.441, 9.641], [8.941, 1.245, 9.962], [7.773, 2.55, 15.602], [4.098, 5.356, 13.872], [7.872, 6.982, 7.628], [10.147, 10.115, 5.527], [5.003, 0.852, 5.291], [5.357, 1.678, 11.893], [10.474, 7.9, 9.631], [0.218, 3.897, 7.547], [5.805, 1.431, 10.396], [10.482, 6.863, 15.227], [9.927, 5.966, 6.111], [1.153, 6.205, 8.11], [3.598, 10.174, 12.138], [7.592, 0.254, 5.301], [1.61, 8.519, 12.413], [3.555, 4.084, 8.055], [7.385, 1.142, 10.229], [7.38, 4.244, 11.346], [8.659, 8.533, 12.03], [0.708, 2.226, 11.29], [6.264, 4.364, 6.296], [6.102, 5.222, 11.413], [9.803, 10.386, 9.725], [10.4, 6.423, 12.512], [4.898, 4.13, 8.968], [5.174, 9.569, 19.002], [6.743, 2.852, 5.846], [3.355, 4.049, 6.429], [10.084, 5.308, 10.105], [0.94, 9.397, 7.679], [4.732, 4.597, 5.741], [8.635, 9.6, 5.828], [7.447, 8.454, 9.73], [4.634, 9.593, 22.894], [7.193, 6.65, 16.848], [0.51, 2.371, 19.305], [4.909, 4.143, 17.274], [9.949, 4.368, 19.148], [7.403, 0.846, 24.653], [2.106, 9.591, 22.687], [0.863, 2.593, 24.276], [7.403, 7.849, 24.665], [6.76, 6.687, 11.616], [7.403, 4.342, 24.659], [4.96, 4.347, 24.702], [3.458, 2.722, 16.465], [4.96, 7.841, 24.704], [4.639, 2.595, 22.888], [8.618, 4.368, 21.022], [8.655, 1.132, 21.036], [8.57, 2.842, 18.916], [3.416, 4.316, 20.997], [10.316, 8.068, 17.56], [6.108, 2.594, 24.282], [9.882, 9.592, 22.896], [9.873, 7.866, 19.647], [5.852, 2.168, 19.416], [7.438, 2.658, 20.592], [4.961, 0.845, 24.704], [7.354, 6.102, 22.704], [6.107, 9.593, 24.285], [3.417, 7.839, 20.976], [5.939, 9.764, 16.224], [9.538, 0.872, 19.066], [0.858, 6.094, 24.278], [2.069, 2.68, 20.448], [4.318, 7.87, 18.877], [2.376, 5.705, 16.341], [3.52, 7.843, 23.173], [6.103, 6.094, 24.285], [3.289, 5.922, 18.957], [3.097, 3.07, 18.69], [8.767, 7.845, 23.187], [7.88, 10.331, 18.742], [7.353, 9.595, 22.7], [7.353, 6.094, 20.591], [4.637, 6.095, 22.885], [10.216, 4.347, 24.706], [6.878, 2.617, 14.23], [2.156, 7.846, 24.651], [6.11, 4.35, 20.721], [9.883, 6.097, 22.892], [2.041, 6.105, 20.596], [6.199, 0.588, 18.147], [2.791, 0.808, 20.876], [3.523, 4.344, 23.17], [2.393, 8.606, 18.711], [0.808, 3.583, 12.123], [2.11, 2.596, 22.687], [2.166, 9.844, 15.689], [2.157, 4.34, 24.644], [5.127, 2.601, 13.573], [3.525, 0.844, 23.17], [8.771, 4.345, 23.185], [10.216, 0.845, 24.705], [9.886, 2.597, 22.892], [0.862, 9.591, 24.277], [0.69, 6.283, 19.079], [8.774, 0.844, 23.182], [2.156, 0.841, 24.641], [4.3, 7.922, 16.816], [2.009, 9.432, 20.527], [2.107, 6.1, 22.692], [10.214, 7.842, 24.709], [7.359, 2.599, 22.698], [10.219, 0.4, 17.283], [9.444, 4.787, 12.037], [8.709, 5.727, 15.892], [4.01, 9.927, 15.938], [10.186, 5.061, 17.177], [10.301, 9.843, 14.295], [4.134, 1.009, 17.348], [8.846, 4.801, 13.839], [8.715, 6.088, 19.16], [4.202, 1.42, 14.871], [5.115, 6.268, 14.665], [6.209, 7.649, 15.553], [9.572, 2.006, 11.266], [9.239, 2.07, 15.142], [6.131, 9.194, 11.925], [7.01, 1.62, 16.652], [7.98, 7.502, 14.557], [5.765, 6.485, 19.432], [0.81, 7.738, 21.034], [3.826, 3.929, 14.619], [0.122, 9.84, 19.873], [2.753, 6.045, 13.248], [0.876, 4.413, 20.672], [9.738, 8.121, 13.678], [4.733, 4.338, 19.176], [1.69, 2.26, 15.983], [0.244, 0.881, 15.546], [1.178, 6.88, 16.978]]}, "structure_after_r2SCAN": {"cell_angstrom": [10.5, 10.5, 30.0], "elements": "O O O O Si O O Si Si Si O O Si O O O O Si Si O O O O O Si Si O Si O O O O O Si Si Si O Si Si Si Si O O O O O O Si O O O O O O O O O O Si Si Si O O Si O O Si O O O Si O O O O O Hf O O Hf O O O O Hf O O O O O O O Hf O Hf O Hf O O Hf O O Hf Hf Hf Hf O Hf Hf O O Hf O O Hf O O O O O O Hf Hf O Hf O O O O O Hf Hf Hf O O Hf O Hf O O Hf O O O O U Zr U O O O O O O O Zr O O O O O O O O O O O Zr U O Zr U", "tags": "1011010000011000100100010110010101111111100011011001010111101110100100012111122221221221111122111222111211122112121221212111211212122222122112221111111111111111111111111111", "positions_angstrom": [[1.989, 6.52, 10.661], [8.428, 9.501, 7.438], [1.171, 2.404, 9.697], [4.75, 9.065, 14.131], [6.46, 1.243, 5.961], [8.61, 8.038, 21.07], [7.334, 5.438, 5.678], [0.918, 10.482, 6.475], [5.293, 10.36, 8.206], [8.407, 6.592, 6.136], [3.147, 2.494, 6.044], [4.032, 7.758, 11.817], [7.292, 8.307, 11.323], [2.041, 4.934, 6.014], [6.105, 4.55, 7.928], [6.341, 0.931, 7.554], [5.156, 0.086, 9.781], [0.314, 2.493, 8.288], [7.405, 8.448, 8.133], [1.831, 9.747, 10.099], [0.814, 1.424, 7.198], [8.409, 8.034, 5.306], [5.873, 8.886, 7.744], [5.067, 5.206, 10.169], [0.693, 5.272, 6.882], [2.076, 10.025, 11.672], [5.143, 4.789, 12.664], [3.574, 0.929, 6.089], [9.287, 2.164, 8.681], [5.202, 2.666, 9.542], [3.861, 0.274, 7.565], [7.876, 4.218, 16.113], [2.281, 0.068, 5.577], [0.486, 9.394, 9.246], [2.52, 7.185, 12.038], [4.67, 9.095, 12.513], [1.344, 0.934, 12.019], [0.708, 6.468, 9.646], [8.941, 1.259, 9.967], [7.836, 2.7, 15.57], [4.163, 5.487, 13.877], [7.872, 6.982, 7.628], [10.147, 10.115, 5.527], [5.003, 0.852, 5.291], [5.378, 1.737, 11.914], [10.485, 7.913, 9.637], [0.218, 3.897, 7.547], [5.802, 1.443, 10.412], [10.568, 6.988, 15.212], [9.927, 5.966, 6.111], [1.153, 6.205, 8.11], [3.603, 10.256, 12.112], [7.592, 0.254, 5.301], [1.626, 8.574, 12.419], [3.555, 4.084, 8.055], [7.388, 1.164, 10.25], [7.443, 4.372, 11.362], [8.672, 8.62, 12.041], [0.715, 2.247, 11.281], [6.264, 4.364, 6.296], [6.132, 5.311, 11.403], [9.807, 10.399, 9.736], [10.388, 6.503, 12.49], [4.898, 4.13, 8.968], [5.298, 9.803, 19.032], [6.743, 2.852, 5.846], [3.355, 4.049, 6.429], [10.138, 5.32, 10.136], [0.94, 9.397, 7.679], [4.732, 4.597, 5.741], [8.635, 9.6, 5.828], [7.464, 8.497, 9.73], [4.825, 9.86, 22.939], [7.212, 6.81, 16.881], [0.633, 2.625, 19.377], [5.023, 4.374, 17.323], [10.068, 4.605, 19.262], [7.594, 1.113, 24.699], [2.296, 9.858, 22.733], [1.054, 2.86, 24.321], [7.594, 8.116, 24.711], [6.733, 6.792, 11.616], [7.594, 4.608, 24.705], [5.151, 4.614, 24.748], [3.501, 2.96, 16.513], [5.15, 8.108, 24.75], [4.829, 2.862, 22.934], [8.779, 4.626, 21.055], [8.837, 1.405, 21.072], [8.692, 3.102, 18.956], [3.597, 4.556, 21.016], [10.43, 8.211, 17.547], [6.299, 2.86, 24.328], [10.072, 9.859, 22.942], [10.029, 8.109, 19.673], [5.982, 2.422, 19.466], [7.586, 2.903, 20.643], [5.152, 1.112, 24.75], [7.545, 6.368, 22.75], [6.298, 9.86, 24.331], [3.571, 8.092, 20.998], [5.992, 9.951, 16.264], [9.673, 1.12, 19.113], [1.049, 6.36, 24.324], [2.204, 2.923, 20.501], [4.44, 8.105, 18.941], [2.398, 5.699, 16.426], [3.711, 8.11, 23.219], [6.293, 6.361, 24.331], [3.424, 6.168, 18.997], [3.206, 3.308, 18.716], [8.958, 8.112, 23.232], [7.99, 10.628, 18.789], [7.544, 9.862, 22.746], [7.5, 6.366, 20.638], [4.828, 6.362, 22.931], [10.406, 4.614, 24.752], [6.917, 2.733, 14.207], [2.347, 8.113, 24.697], [6.274, 4.609, 20.747], [10.074, 6.364, 22.938], [2.189, 6.363, 20.652], [6.292, 0.836, 18.193], [2.915, 1.067, 20.896], [3.714, 4.611, 23.216], [2.538, 8.884, 18.754], [0.844, 3.596, 12.135], [2.301, 2.863, 22.733], [2.22, 10.016, 15.688], [2.347, 4.607, 24.69], [5.16, 2.711, 13.573], [3.716, 1.11, 23.216], [8.962, 4.612, 23.231], [10.407, 1.112, 24.75], [10.076, 2.864, 22.938], [1.052, 9.858, 24.323], [0.843, 6.496, 19.104], [8.964, 1.111, 23.228], [2.347, 1.108, 24.687], [4.352, 8.105, 16.847], [2.137, 9.693, 20.572], [2.298, 6.367, 22.737], [10.405, 8.108, 24.755], [7.549, 2.866, 22.744], [10.33, 0.612, 17.315], [9.513, 4.827, 12.064], [8.747, 5.921, 15.943], [4.06, 10.135, 15.991], [10.244, 5.291, 17.231], [10.338, 9.96, 14.325], [4.214, 1.238, 17.377], [8.888, 4.958, 13.826], [8.844, 6.341, 19.196], [4.222, 1.578, 14.897], [5.148, 6.454, 14.638], [6.222, 7.824, 15.598], [9.581, 2.048, 11.256], [9.298, 2.188, 15.12], [6.15, 9.297, 11.928], [7.065, 1.83, 16.657], [8.02, 7.651, 14.606], [5.909, 6.728, 19.462], [0.96, 7.979, 21.06], [3.912, 4.08, 14.655], [0.254, 10.073, 19.884], [2.785, 6.116, 13.25], [1.033, 4.671, 20.75], [9.759, 8.252, 13.696], [4.868, 4.581, 19.22], [1.76, 2.436, 16.012], [0.333, 1.027, 15.562], [1.26, 6.982, 16.993]]}, "run_times": ["melt and quench of 2 cells with the learned potential PET-MAD, 64 runs (172 atoms): 4,223 to 6,069 s each on 4 vCPUs (AMD EPYC).", "r²SCAN relaxation, 127 runs (172 atoms): 439 to 5,403 s each on 16 vCPUs (AMD EPYC, Intel Xeon).", "HSE06 single point, 4 runs (172 atoms): 706 to 1,193 s each on 16 vCPUs (AMD EPYC, Intel Xeon)."]}